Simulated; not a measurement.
{"formula": "YbHCl", "space_group": "P4/nmm", "property": "relaxed structure and formation energy", "method": {"name": "r²SCAN", "program": "our DFT code", "known_error": "On oxides and halides in our tests, it missed measured formation enthalpies by 0.07 eV per atom and volumes by 1% on average."}, "notes": ["A learned potential took the relaxation's first steps, and DFT finished it. No distortion of lower symmetry was looked for, except any that an order of spins or orbitals brings, so the crystal may be unstable against one.", "The values with spin–orbit coupling rest on a further run, with no atom moved. All the others leave it out. In our tests on six compounds, our DFT code and VASP differed by 0.01 eV per atom on average in the coupling's effect on the formation energy.", "The hull is built from a list of measured and predicted phases of these elements, in the same method. Most of those were relaxed by a learned potential and then loosely by DFT, which in a few left the potential's cell as it was.", "The formation energy leaves out zero-point energy, which matters with so much hydrogen.", "The formation energy is relative to fcc Yb, H₂ molecules and Cl₂ molecules.", "r²SCAN binds trivalent Yb too weakly, by about 0.6 eV for each Yb atom beyond its usual error, and divalent YbCl₂ by 0.4, in our tests against measurement.", "Its two gaps alone don't show whether spin–orbit coupling has inverted the bands.", "With spin–orbit coupling a gap in r²SCAN is usually too narrow, unless the bands are inverted, so it needn't be nearer the real one than the gap without."], "caution": "Some of these results are doubtful; see the notes after them.", "structure": {"origin_choice": 2, "cell": {"a": 3.76, "c": 6.861}, "sites": [["Yb", "2c", 0.25, 0.25, 0.1918], ["H", "2a", 0.75, 0.25, 0], ["Cl", "2c", 0.25, 0.25, 0.651]], "relaxed_in": "r²SCAN", "before_relaxation": {"source": "a calculated one from the Materials Project", "space_group": "P4/nmm", "origin_choice": 2, "cell": {"a": 3.796, "c": 6.694}, "sites": [["Yb", "2c", 0.25, 0.25, 0.1951], ["H", "2a", 0.75, 0.25, 0], ["Cl", "2c", 0.25, 0.25, 0.6533]]}}, "values": {"formation_energy_eV_per_atom": -1.697, "energy_above_hull_meV_per_atom": 0, "cohesive_energy_eV_per_atom": 3.58, "band_gap_eV": 0.55, "gap_is_direct": false, "least_direct_gap_eV": 0.57, "density_g_per_cm3": 7.17, "volume_Å3_per_atom": 16.16, "magnetic_order": "none", "formation_energy_with_spin_orbit_eV_per_atom": -1.665, "band_gap_with_spin_orbit_eV": 0.18, "least_direct_gap_with_spin_orbit_eV": 0.21, "dimensions_of_bonding": 3, "is_polar": false, "nearest_neighbours_Å": {"Yb–H": 2.29, "Yb–Cl": 2.87}, "neighbours": {"Yb": "4 H at 2.29 Å and 5 Cl (4 at 2.87 and 1 at 3.15 Å) [1 more Cl at 3.71 Å]", "H": "4 Yb at 2.29 Å", "Cl": "5 Yb (4 at 2.87 and 1 at 3.15 Å)"}, "shortest_distances_of_other_pairs_Å": {"Yb–Yb": 3.74}, "lowest_mixture_of_other_formulas": [{"formula": "Yb7H12Cl2", "space_group": "P-6", "share_of_atoms": 0.583, "formation_energy_eV_per_atom": -0.991, "structure_is_by_analogy": true}, {"formula": "YbCl2", "space_group": "Pbca", "share_of_atoms": 0.417, "formation_energy_eV_per_atom": -2.619, "structure_is_from": "the Materials Project"}], "energy_above_that_mixture_meV_per_atom": -28}, "measured": ["Measured: density 6.875 g/cm³ (PbFCl type (matlockite), single crystal, X-ray density, single-crystal X-ray diffraction)."], "notes_on_the_results": {"notes": ["With a gap as narrow as this crystal's, r²SCAN can put the wrong valley lowest, as it does in Ge.", "Through its 4 H and 5 Cl, Yb shares faces with 4 Yb, edges with 8 Yb, and corners with 4 Yb.", "An estimate puts this formula's other structure higher. It rests on a stored DFT result in VASP's r²SCAN+rVV10, shifted by a fit to the scale of our DFT code's r²SCAN. Only the shift depends on a structure that a learned potential relaxed. The nearest is in space group R-3m, and is estimated to lie about 60 meV per atom higher.", "The relaxed crystal is itself among the listed phases, one from the Materials Project, and the Materials Project or the COD lists a sample in its space group.", "No moments survive from a start with parallel spins.", "The band gap is indirect, from a point near k = (0.31, 0, 0) to Z. The least direct gap lies at Z. r²SCAN puts ytterbium's filled 4f states too high, so the real gap may be much wider than r²SCAN's. Here k is in the reciprocal axes of the conventional cell."]}, "run_times": {"relaxation_and_ground_state": ["Our DFT code, r²SCAN single point, 4 runs (6 atoms): from 5 s (128 k-points) to 9 s (512 k-points) on 4 vCPUs (AMD EPYC), summing to 30 s.", "Our DFT code, r²SCAN relaxation (6 atoms, 192 k-points, 8 steps): 29 s on 4 vCPUs (AMD EPYC).", "Our DFT code, r²SCAN single point with band energies, 2 runs (6 atoms, 216 k-points): 6 s (bands at 15 k-points) and 11 s (bands at 127 k-points) on 4 vCPUs (AMD EPYC).", "Our DFT code, r²SCAN+SOC single point with band energies (6 atoms, 128 k-points, bands at 12 k-points): 22 s on 4 vCPUs (AMD EPYC).", "Our DFT code, r²SCAN+SOC single point with band energies (6 atoms, 128 k-points, with a search for the band edges over many further k-points): 21 s on 16 vCPUs (AMD EPYC).", "Together these used 12 vCPU-minutes."]}}